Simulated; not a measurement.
{"material": "amorphous Al₇₂La₂₈ oxide", "nominal_atomic_percent": {"Al": 28.8, "La": 11.2, "O": 60.0}, "how_its_cells_were_made": "The learned potential PET-MAD-S 1.6 cooled 6 melts of about 100 atoms (starting temperature 3600 to 3700 K) at 80 to 82 K/ps, with its pressure corrected to DFT's, to 45% of their starting temperature, and then to 300 K in a few ps. VASP, in r²SCAN+rVV10 without spin, then relaxed each glass's atoms and volume at 0 K. Springs kept the hot anions from pairing. So fast a quench leaves more disorder than a real glass has, and the composition may really crystallise or unmix.", "cell": "Number 1 of 6. One cell's values scatter about the glass's.", "atoms_in_the_cell": {"Al": 29, "La": 11, "O": 60}, "structure": {"method": "A learned potential's quench, last relaxed in r²SCAN+rVV10 by our DFT code.", "cubic_cell_side_angstrom": 10.724, "positions_angstrom": {"Al": [[7.31, 10.2, 1.25], [1.1, 3.77, 0.57], [9.48, 0.79, 7.22], [4.42, 1.95, 6.81], [1.83, 9.82, 2.49], [6.98, 4.89, 4.58], [10.51, 3.07, 8.93], [2.47, 4.32, 7.18], [10.1, 0.2, 2.46], [1.89, 6.76, 5.07], [1.77, 1.56, 7.34], [3.73, 10.72, 9.22], [5.83, 7.26, 0.41], [9.12, 2.75, 1.99], [4.43, 3.36, 4.55], [7.49, 3.49, 7.46], [5.02, 9.35, 2.37], [6.68, 6.62, 8.17], [1.32, 6.04, 9.58], [8.01, 8.84, 6.62], [9.35, 0.51, 10.26], [3.02, 8.65, 0.16], [0.97, 6.92, 1.8], [3.82, 7.07, 8.9], [1.31, 0.57, 10.6], [10.37, 8.55, 4.67], [9.88, 5.38, 3.2], [4.74, 6.21, 5.9], [6.84, 4.19, 1.99]], "La": [[0.49, 8.99, 8.19], [6.61, 0.34, 8.41], [3.82, 5.29, 1.91], [4.8, 3.79, 9.53], [7.45, 0.94, 4.34], [0.98, 2.63, 4.32], [4.33, 9.63, 5.52], [7.61, 7.65, 3.28], [9.87, 5.49, 6.52], [8.77, 5.67, 10.25], [4.07, 1.66, 1.55]], "O": [[2.02, 0.41, 8.73], [4.57, 6.23, 10.27], [5.86, 0.21, 1.96], [9.08, 3.95, 8.26], [5.97, 2.55, 7.73], [5.24, 1.9, 5.17], [1.71, 6.45, 3.34], [1.71, 5.82, 0.65], [8.97, 9.86, 7.73], [8.08, 5.18, 3.24], [9.78, 6.91, 4.29], [8.27, 3.92, 0.82], [1.64, 8.48, 1.37], [5.41, 3.55, 1.08], [2.89, 10.46, 0.2], [8.02, 7.18, 7.16], [3.3, 2.86, 7.9], [0.88, 8.07, 5.84], [1.12, 0.58, 1.8], [2.73, 5.49, 8.52], [1.58, 5.35, 6.05], [10.33, 4.34, 4.55], [5.01, 6.86, 7.55], [0.75, 2.22, 10.32], [2.19, 7.69, 9.56], [6.22, 6.42, 5.02], [6.77, 4.89, 8.5], [5.63, 4.26, 3.63], [8.56, 9.99, 2.47], [6.6, 8.61, 1.35], [0.37, 0.62, 6.65], [3.16, 3.24, 3.37], [4.22, 8.94, 9.36], [6.45, 9.6, 6.58], [4.26, 8.07, 1.32], [9.48, 1.53, 8.84], [9.77, 1.54, 3.58], [6.99, 7.29, 9.76], [7.53, 2.65, 2.84], [5.84, 9.13, 3.92], [8.1, 1.6, 6.58], [6.32, 5.99, 1.58], [4.37, 0.29, 7.51], [7.77, 10.54, 10.35], [2.85, 3.52, 0.61], [10.72, 10.15, 10.22], [7.75, 4.25, 5.93], [9.99, 6.49, 1.72], [4.1, 4.51, 5.95], [0.29, 4.54, 9.88], [0.89, 3.18, 7.48], [2.75, 1.67, 5.84], [9.4, 1.26, 1.09], [10.62, 6.78, 8.72], [8.81, 9.22, 5.11], [0.36, 9.62, 3.48], [4.8, 1.23, 9.95], [3.45, 10.06, 3.09], [10.7, 3.75, 2.03], [3.53, 7.34, 5.32]]}}, "density": {"method": "The volume that VASP's r²SCAN+rVV10 gave after the learned potential's quench.", "known_error": "It was 4% from the measured density (root mean square) in 45 oxide glasses and dense films.", "g_per_cm3": 4.4}, "thermal_conductivity": {"method": "Calculated by the harmonic theory of Allen and Feldman, in r²SCAN+rVV10 without spin, by our plane-wave PAW DFT code. That relaxed the cell's atoms again at its volume, to 0.003 eV/Å, and found its force constants by perturbation theory, at 500 eV and Γ. They were interpolated to 4×4×4 wavevectors, with the long-ranged forces of the Born charges. A mode's diffusivity sums its couplings to the others by the heat flux, and we gave that sum's delta function a Gaussian's standard deviation of 1.3 meV, which is four spacings of the lower half of the modes. The modes have Bose–Einstein statistics, and the structure is frozen at every temperature. Anharmonicity, the long free paths of sound waves, any electrons' heat and a film's interfaces are left out.", "known_error": "It usually reads low, and it failed its check on films. For about 55 bulk oxide glasses at room temperature, it gave a median 0.8 of the measured value, and 0.65 to 1.1 for eight in ten. About a quarter of those were measured as diffusivities, which we multiplied by our own heat capacities. For 19 oxide and nitride films the median was 0.8 too, but that range was 0.5 to 1.6, and it predicted the changes between one laboratory's films no better than assuming none. In–Zn and In–Ga–Zn oxides read 0.45 to 0.75, and no oxide of Hf or Zr could be checked. Other temperatures are nearly unchecked, and the cold values can be much lower still, as Si₃N₄'s was at 100 K.", "at_300_k_w_per_m_k": 0.998, "along_x_y_and_z_at_300_k_w_per_m_k": [1.13, 0.929, 0.938], "by_temperature_w_per_m_k": {"100 K": 0.406, "150 K": 0.621, "200 K": 0.787, "250 K": 0.909, "300 K": 0.998, "400 K": 1.11, "500 K": 1.18, "600 K": 1.22}}, "dielectric_response": {"method": "Perturbation theory in r²SCAN+rVV10 by our DFT code, on a shifted 2×2×2 mesh, with the ions' part from the harmonic modes at Γ. One soft mode can dominate that part in a cell.", "known_error": "These weren't themselves checked against measurements. In 356 oxide cells both constants were a median 2% above those of a method in VASP, whose static constant erred by about 25% against measured oxides. That one was 1.6 to 1.8 times too high for five of nine films with much La or Zr, and only 0.4 to 0.6 of the four highest measured constants, those of Nb₂O₅, SrTa₂O₆, LaLuO₃ and a bismuth borate.", "electronic_dielectric_constant": 3.3, "static_dielectric_constant": 13.5, "mean_born_charges_e": {"Al": 2.75, "La": 3.98, "O": -2.06}}, "run_times": ["r²SCAN+rVV10 relaxation, perturbation theory with a field and Allen–Feldman sums in our DFT code (100 atoms): 377 s on 16 vCPUs (AMD EPYC)."]}